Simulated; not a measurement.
{"formula": "HgInAsSe", "space_group": "R3m", "property": "point defect", "of": {"defect": "As vacancy"}, "method": {"name": "HSE06 supercell at one k-point, with the atoms held where r²SCAN+rVV10 left them after a search in PBEsol, and corrected for its size", "program": "VASP 6.6.1, with our DFT code for the band gap and the permittivities, and pydefect 0.10.1 for the correction", "known_error": "Seven anion vacancies' levels were 0.5 eV from measured ones on average; those tests had no host whose gap r²SCAN closes."}, "notes": ["A shallow level's depth isn't the hybrid's own, since the model takes its mass and permittivity from the study in r²SCAN."], "caution": "Some of these results are doubtful; see the notes after them.", "structure": {"cell": {"a": 4.311, "c": 21.274}, "sites": [["Hg", "3a", 0, 0, 0], ["In", "3a", 0, 0, 0.4926], ["As", "3a", 0, 0, 0.1207], ["Se", "3a", 0, 0, 0.6159]], "relaxed_in": "r²SCAN+rVV10", "starting_structure": "a calculated one, made by putting other elements into a structure from the Materials Project or the Crystallography Open Database and relaxing it with the learned potential PET-OMat"}, "values": {"host_band_gap_eV": 0.2, "stable_charges": null, "transition_levels": [{"charges": "+3/+2", "above_valence_band_eV": 0.18, "below_conduction_band_eV": 0.03, "kind": "shallow donor"}, {"charges": "+2/+1", "above_valence_band_eV": 0.19, "below_conduction_band_eV": 0.01, "kind": "shallow donor"}, {"charges": "+1/0", "above_valence_band_eV": null, "below_conduction_band_eV": null}]}, "ground_state": {"method": "r²SCAN+rVV10", "program": "our DFT code", "energy_above_hull_meV_per_atom": 24, "magnetic_order": "none"}, "notes_on_the_results": {"notes": ["Charges from +3 to +1 were calculated, in a supercell of 48 atoms whose images lie 11.4 Å apart. There, at one mean-value k-point, away from Γ, VASP relaxed seven defect structures with PBEsol, and then, with r²SCAN+rVV10, the best at each charge that the defect held. A relaxation stops, often at its first step in the second functional, once it is predicted to gain under 4 meV more in the first or 8 meV in the second, and that gain is counted. One that runs out of steps may have up to 50 meV left. The size correction (after Kumagai and Oba) uses a static permittivity of 16.0 to 18.5 by axis, from our DFT code's perturbation theory with r²SCAN. That functional gives this crystal next to no gap, so the permittivity is a rough one, from a coarse k-mesh that avoids the points of high symmetry.", "VASP then ran HSE06 on two of the defect's structures and on the perfect cell, with the atoms held. Those are the states that were stable in r²SCAN or might become so, and the hybrid hasn't tested any other charge. The valence-band top is the perfect cell's highest level, moved by r²SCAN's step from its k-point to the true top, and the gap of 0.2 eV is HSE06's by our DFT code. Spin–orbit coupling is left out, and may narrow that gap by up to a few tenths of an eV.", "The study in r²SCAN has these doubts. With the Fermi level at the valence-band top, Se on As's site and a distant vacancy of Se together cost 1.5 eV less, so there this vacancy may turn into such a pair. No charge more negative than +1 was calculated. The defect may rearrange again to take more carriers, so which of those are stable isn't known. The hybrid ran only on its structures, so a level beside a charge of 0 isn't settled here either.", "As the Fermi level rises through the gap, the defect's charge seems to go from +3 to +2, then +1, then 0. (+3/+2) is shallow: no deeper state of its electron was found, and a hydrogen-like model with a calculated band mass of 0.064 free-electron masses binds it by roughly 0.025 eV. (+2/+1) is shallow: no deeper state of its electron was found, and a hydrogen-like model with a calculated band mass of 0.064 free-electron masses binds it by roughly 0.011 eV. (+1/0) is shallow: no supercell had that charge, and a hydrogen-like model with a calculated band mass of 0.064 free-electron masses binds it by under 0.01 eV. No negative state was found to be stable in the gap.", "Counting from the valence-band top, the study from r²SCAN+rVV10's energies, in the same gap, has (+3/+1) at 0.05 eV; (+1/0) shallow, under 0.01 eV from the conduction-band bottom by a hydrogen-like model. Not all of that study's levels are settled.", "At a charge of +3, its nearest Hg (at first 2.57 Å away) moves about 0.9 Å outwards, and its 3 nearest In (at first 2.62 Å away) move about 0.6 Å outwards.", "No run was made at a charge of 0, so a deeper state there isn't ruled out. No run was made at a negative charge, since the search stops where PBEsol shows no level of the defect's own for more electrons, so such a state isn't ruled out.", "With so narrow a gap in r²SCAN the bands are far from parabolic, so the band mass is rough, and so is a shallow level's depth.", "In r²SCAN+rVV10 the crystal's bands meet or nearly do, so its step to the valence-band top is rough.", "The remaining notes are on the crystal's structure and ground state.", "The ground state's bands, in r²SCAN+rVV10, touch or overlap only slightly, and that functional can close a real gap."]}, "run_times": {"this_property": ["Our DFT code, r²SCAN single point, 2 runs (4 atoms): 4 s (108 k-points) and 31 s (2,048 k-points) on 4 vCPUs (AMD EPYC).", "Our DFT code, r²SCAN single point with band energies, 2 runs (4 atoms, 500 k-points): 13 s (bands at 3 k-points) and 22 s (bands at 213 k-points) on 4 vCPUs (AMD EPYC).", "Our DFT code, r²SCAN single point with band energies (4 atoms, 500 k-points, bands at 663 k-points): 14 s on 16 vCPUs (AMD EPYC).", "Our DFT code, HSE06 single point (4 atoms, 196 k-points): 37 s on 16 vCPUs (AMD EPYC).", "Our DFT code, HSE06 single point with band energies, 2 runs (4 atoms, 196 k-points, bands at 3 k-points): 47 to 57 s each on 16 vCPUs (AMD EPYC).", "Our DFT code, r²SCAN single point with band energies (4 atoms, 196 k-points, bands at 4 k-points): 4 s on 4 vCPUs (AMD EPYC).", "Our DFT code, r²SCAN DFPT permittivity and Born charges with their ground state (4 atoms, 64 k-points): 82 s on 4 vCPUs (AMD EPYC).", "Our DFT code, r²SCAN DFPT Γ-point phonons with their ground state (4 atoms, 64 k-points): 3.2 min on 4 vCPUs (AMD EPYC).", "pydefect, finite-size charge corrections, 11 runs: 2 to 3 s each on 4 vCPUs (AMD EPYC), summing to 26 s.", "Its runs, timed or not, include those on the perfect crystal, and the semilocal search for the defect's structures."]}}